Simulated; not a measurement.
{"material": "amorphous SiO₂/largely crystalline HfO₂ with an oxide layer of In", "family": "dipole layers between amorphous silica and largely crystalline hafnia", "design": {"dopant": "In", "codopant": null, "share": 50}, "added_cations_1e14_per_cm2": {"In": 7.26}, "method": "Learned potentials made this structure. NEP89 quenched the two films, and PET-MAD relaxed them, and then, with every mass set to 25 u, melted the middle of the stack at 5000 K, held it at 3200 K for 4.5 ps, cooled it to 1400 K in 9 ps and then to 100 K, and relaxed it. r²SCAN at 500 eV (PAW, Γ point, dipole correction) then relaxed it for up to 12 steps, towards 0.12 eV/Å. Atoms tagged 0 stayed where the potentials put them, and those tagged 2 moved as one body. The undoped stacks' and crystalline oxides' values were calculated beforehand in the DFT code, with the same PAW files. A threshold shift is the vacuum step of a blank, which is the same stack with a layer of HfO₂, less this stack's.", "check_against_measurements": "This method missed its check: for six elements, differences between mean shifts were 0.32 V off, where 0.25 was allowed and predicting no change gives 0.44. That supports a large change's direction, and not its size. The other quantities are unchecked. No measured shift was compared for In.", "limits": "There is no silicon channel, gate metal or fixed charge, and the layer was put at the interface by hand. The potentials have no explicit long-range electrostatics. PET-MAD's energies favour large dipoles more than r²SCAN's do, so it probably exaggerates differences between layers. The slab's free faces can set its gap. The melt's height is fixed by an assumed volume for each oxide, which the added thickness mostly repeats.", "note": "This is one small glass. Its step scatters from glass to glass by 0.6 to 1.2 V, depending on the layer, so only the mean of many is a prediction. A state's shares are as the DFT code divides it among the atoms, and another division would give other shares.", "zero_of_the_shifts": "The blank only adds HfO₂ to HfO₂, which should shift nothing, yet its vacuum step lies 0.26 ± 0.05 V from that of the stack with no layer, for an unknown cause. So the zero of these shifts is unsure by about that much, and those from the blank were mostly more negative than the measured ones. This layer's mean shift is negative from the blank and positive from the stack with no layer, so the calculation doesn't show which way it moves a threshold.", "threshold_shift_of_all_cells_V": {"mean": -0.026, "standard_error": 0.066, "cells": 124, "mean_from_the_stack_with_no_layer": 0.25}, "r2SCAN": {"vacuum_step_hafnia_less_silica_eV": -2.123, "slab_gap_eV": 2.887, "highest_filled_state_shares": {"Si": 0.03, "O": 0.95, "Hf": 0.0, "In": 0.02}, "lowest_empty_state_shares": {"Si": 0.02, "O": 0.56, "Hf": 0.09, "In": 0.32}, "threshold_shift_V": 0.856, "largest_force_left_eV_per_angstrom": 0.504, "dopants": {"In": {"effective_coordination_number": 5.06, "oxygen_bond_angstrom": 2.147, "share_of_its_oxygens_on_Si": 0.39, "share_of_its_oxygens_on_Hf": 0.68}}, "Si_O_Si_bridges": 40, "oxygens_on_one_Si": 16, "O_O_bonds": 0}, "structure_from_the_learned_potentials": {"cell_angstrom": [10.5, 10.5, 29.0], "elements": "Si O Si O O O O O O Si O O Si O O O Si O O O Si O O O Si O O O O O Si O Si Si Si Si Si Si O O O O O Si Si O O O Si O O Si O Si Si O O Si O Si O O O O Si O O O O O Si O O O O Hf O O O O Hf O O Hf O Hf Hf O O O O O Hf O Hf O Hf O Hf Hf Hf O Hf O Hf O Hf O Hf O O Hf O O Hf O Hf O O O O O O Hf Hf Hf Hf O O O O Hf O O O O O O O O O Hf O O O O O In In O O O In O O In O In O O O In In In", "tags": "11010110011110111000000011111010111100011100100100101001100110111001000112222112122212121111211211121212221122211211221112111221122222221111221211111111111111111111", "positions_angstrom": [[8.22, 5.124, 13.219], [3.539, 4.096, 15.164], [9.562, 9.841, 6.509], [4.731, 8.293, 12.216], [8.583, 8.67, 5.901], [8.827, 6.412, 12.489], [0.724, 6.16, 15.047], [3.155, 3.699, 8.064], [9.185, 4.072, 5.804], [2.156, 6.635, 10.756], [5.835, 10.435, 14.636], [2.249, 8.076, 10.059], [7.481, 7.731, 9.751], [2.905, 9.26, 7.797], [1.583, 0.086, 9.771], [5.942, 3.713, 9.935], [2.713, 9.476, 9.41], [1.441, 1.63, 7.5], [7.373, 2.01, 5.984], [2.531, 6.176, 7.514], [7.741, 3.559, 6.435], [5.068, 5.57, 7.794], [2.299, 7.861, 5.574], [6.284, 1.317, 8.255], [1.324, 1.383, 10.742], [1.356, 2.73, 9.802], [10.359, 8.364, 12.735], [4.172, 1.787, 16.372], [8.884, 9.075, 18.856], [8.574, 0.166, 7.526], [9.246, 1.348, 16.003], [7.752, 3.458, 8.091], [5.24, 9.443, 11.192], [6.945, 2.568, 9.207], [6.323, 4.992, 10.875], [3.622, 2.499, 15.007], [7.122, 0.737, 6.999], [2.515, 6.272, 5.896], [0.587, 4.054, 7.52], [7.898, 1.995, 10.329], [1.721, 9.599, 14.606], [3.081, 5.6, 9.873], [2.121, 0.061, 5.596], [1.067, 1.28, 5.931], [5.777, 1.048, 13.436], [4.037, 5.784, 5.42], [10.129, 0.573, 5.597], [4.584, 6.551, 14.199], [3.575, 5.255, 8.348], [0.416, 9.106, 7.021], [7.302, 4.407, 12.073], [7.108, 8.424, 6.6], [2.772, 6.604, 12.265], [5.492, 5.781, 6.234], [1.964, 9.177, 6.471], [6.555, 8.819, 10.489], [5.582, 0.271, 12.025], [1.657, 3.068, 8.236], [7.347, 8.009, 8.16], [9.847, 7.311, 11.598], [7.047, 6.181, 10.036], [6.373, 9.893, 6.441], [4.158, 9.817, 10.048], [0.56, 6.386, 10.983], [4.352, 6.774, 12.632], [0.985, 2.749, 5.222], [1.237, 5.369, 5.348], [8.995, 7.91, 10.346], [6.233, 7.219, 5.968], [6.572, 4.59, 5.908], [0.334, 4.105, 5.919], [5.139, 5.686, 11.715], [7.334, 8.262, 16.239], [2.401, 8.085, 21.958], [0.638, 3.152, 23.773], [4.15, 6.971, 22.244], [5.895, 5.565, 21.759], [0.787, 1.454, 20.145], [4.187, 1.41, 20.066], [7.654, 0.345, 23.71], [5.727, 10.483, 19.769], [4.146, 3.156, 23.771], [0.644, 0.343, 23.715], [4.143, 1.72, 22.246], [7.522, 6.678, 20.02], [0.65, 6.969, 22.251], [7.76, 7.631, 18.178], [7.641, 3.154, 23.769], [4.204, 4.12, 19.87], [4.674, 8.578, 16.46], [5.851, 3.679, 17.94], [5.805, 6.442, 17.813], [9.392, 4.304, 23.346], [7.126, 1.877, 13.476], [5.916, 5.186, 19.516], [2.388, 0.308, 21.761], [9.536, 0.307, 19.68], [0.648, 9.501, 19.81], [7.477, 2.427, 18.167], [2.392, 4.303, 23.346], [2.346, 10.498, 19.699], [5.893, 2.836, 21.951], [0.454, 8.067, 14.648], [4.142, 5.595, 23.712], [0.64, 1.718, 22.244], [4.156, 8.404, 23.773], [6.212, 9.976, 16.448], [0.7, 6.694, 19.97], [5.895, 4.305, 23.34], [7.649, 8.404, 23.771], [5.9, 8.088, 21.949], [4.113, 7.944, 18.289], [0.706, 4.155, 19.666], [9.393, 5.564, 21.765], [2.468, 5.286, 19.594], [7.653, 4.025, 19.555], [9.403, 9.556, 23.342], [9.403, 8.086, 21.957], [9.383, 2.164, 18.781], [2.394, 1.335, 18.165], [10.363, 8.464, 16.453], [0.654, 8.401, 23.778], [4.522, 2.041, 13.753], [4.185, 2.591, 18.305], [0.801, 2.693, 18.249], [7.645, 1.72, 22.24], [5.902, 9.553, 23.341], [9.02, 6.06, 17.684], [4.02, 9.327, 19.856], [5.897, 0.312, 21.759], [7.641, 5.597, 23.718], [7.649, 6.971, 22.245], [4.146, 0.345, 23.714], [2.391, 2.832, 21.961], [9.398, 0.311, 21.754], [2.386, 5.56, 21.763], [9.664, 1.054, 14.48], [5.824, 1.033, 18.044], [4.156, 6.665, 20.006], [6.148, 8.952, 18.565], [0.644, 5.593, 23.723], [2.401, 9.554, 23.346], [7.541, 1.064, 20.013], [9.392, 2.838, 21.952], [2.546, 6.512, 17.848], [7.617, 5.618, 14.702], [9.288, 3.986, 13.634], [1.026, 0.859, 13.459], [2.134, 5.11, 16.171], [2.367, 1.29, 11.964], [8.01, 0.542, 16.756], [10.404, 1.342, 11.645], [2.072, 0.179, 16.353], [8.522, 2.856, 16.372], [2.105, 1.834, 14.972], [0.566, 7.996, 18.314], [2.411, 9.218, 17.894], [9.404, 5.227, 19.662], [2.628, 3.87, 17.993], [0.12, 1.064, 16.913], [0.442, 3.978, 16.737], [5.959, 6.822, 15.591], [9.341, 4.803, 15.791], [8.618, 2.258, 12.224]]}, "structure_after_r2SCAN": {"cell_angstrom": [10.5, 10.5, 29.0], "elements": "Si O Si O O O O O O Si O O Si O O O Si O O O Si O O O Si O O O O O Si O Si Si Si Si Si Si O O O O O Si Si O O O Si O O Si O Si Si O O Si O Si O O O O Si O O O O O Si O O O O Hf O O O O Hf O O Hf O Hf Hf O O O O O Hf O Hf O Hf O Hf Hf Hf O Hf O Hf O Hf O Hf O O Hf O O Hf O Hf O O O O O O Hf Hf Hf Hf O O O O Hf O O O O O O O O O Hf O O O O O In In O O O In O O In O In O O O In In In", "tags": "11010110011110111000000011111010111100011100100100101001100110111001000112222112122212121111211211121212221122211211221112111221122222221111221211111111111111111111", "positions_angstrom": [[8.413, 4.824, 13.002], [3.844, 3.741, 14.558], [9.562, 9.841, 6.509], [4.783, 8.255, 12.251], [8.583, 8.67, 5.901], [8.942, 6.159, 12.287], [1.125, 5.678, 14.674], [3.155, 3.699, 8.064], [9.185, 4.072, 5.804], [2.246, 6.613, 10.717], [6.292, 10.038, 14.322], [2.288, 8.102, 10.13], [7.618, 7.454, 9.646], [2.905, 9.26, 7.797], [2.027, 0.185, 9.766], [5.916, 3.571, 9.925], [2.92, 9.414, 9.398], [1.441, 1.63, 7.5], [7.373, 2.01, 5.984], [2.531, 6.176, 7.514], [7.741, 3.559, 6.435], [5.068, 5.57, 7.794], [2.299, 7.861, 5.574], [6.284, 1.317, 8.255], [1.572, 1.453, 10.669], [1.336, 2.796, 9.787], [10.576, 8.065, 12.52], [4.95, 1.785, 15.96], [9.609, 8.581, 18.264], [8.574, 0.166, 7.526], [9.788, 0.974, 15.692], [7.752, 3.458, 8.091], [5.478, 9.201, 11.12], [6.993, 2.517, 9.196], [6.38, 4.854, 10.805], [4.095, 2.172, 14.673], [7.122, 0.737, 6.999], [2.515, 6.272, 5.896], [0.587, 4.054, 7.52], [8.042, 1.967, 10.245], [2.342, 9.296, 13.928], [3.214, 5.626, 9.885], [2.121, 0.061, 5.596], [1.067, 1.28, 5.931], [6.208, 0.732, 13.204], [4.037, 5.784, 5.42], [10.129, 0.573, 5.597], [4.708, 6.36, 14.137], [3.575, 5.255, 8.348], [0.416, 9.106, 7.021], [7.281, 4.248, 12.028], [7.108, 8.424, 6.6], [2.827, 6.616, 12.302], [5.492, 5.781, 6.234], [1.964, 9.177, 6.471], [6.74, 8.354, 10.625], [6.037, 0.056, 11.742], [1.657, 3.068, 8.236], [7.347, 8.009, 8.16], [9.958, 7.046, 11.409], [7.209, 5.895, 9.866], [6.373, 9.893, 6.441], [4.448, 9.514, 9.916], [0.714, 6.154, 10.856], [4.488, 6.705, 12.594], [0.985, 2.749, 5.222], [1.237, 5.369, 5.348], [9.169, 7.639, 10.131], [6.233, 7.219, 5.968], [6.572, 4.59, 5.908], [0.334, 4.105, 5.919], [5.236, 5.707, 11.578], [7.914, 7.819, 15.854], [3.044, 7.538, 21.539], [1.281, 2.604, 23.354], [4.793, 6.424, 21.826], [6.538, 5.018, 21.34], [1.435, 0.94, 19.703], [4.789, 0.907, 19.679], [8.297, -0.203, 23.291], [6.332, 10.018, 19.361], [4.789, 2.608, 23.352], [1.287, -0.205, 23.297], [4.787, 1.173, 21.827], [8.161, 6.198, 19.608], [1.293, 6.421, 21.832], [8.361, 7.153, 17.768], [8.285, 2.607, 23.35], [4.803, 3.632, 19.478], [5.272, 8.176, 16.157], [6.498, 3.235, 17.652], [6.405, 5.982, 17.444], [10.035, 3.757, 22.927], [7.537, 1.581, 13.362], [6.533, 4.704, 19.144], [3.031, -0.239, 21.342], [10.187, -0.182, 19.218], [1.27, 9.001, 19.386], [8.09, 1.977, 17.832], [3.035, 3.756, 22.927], [2.985, 10.005, 19.266], [6.537, 2.289, 21.532], [1.326, 7.555, 13.969], [4.785, 5.048, 23.293], [1.283, 1.171, 21.825], [4.799, 7.856, 23.354], [6.818, 9.543, 16.085], [1.337, 6.182, 19.571], [6.538, 3.758, 22.921], [8.292, 7.857, 23.352], [6.543, 7.541, 21.53], [4.731, 7.465, 17.96], [1.355, 3.628, 19.255], [10.036, 5.017, 21.346], [3.081, 4.774, 19.185], [8.312, 3.57, 19.199], [10.046, 9.009, 22.923], [10.046, 7.539, 21.538], [10.012, 1.725, 18.421], [3.055, 0.802, 17.687], [11.546, 8.132, 15.879], [1.298, 7.854, 23.359], [4.888, 1.623, 13.395], [4.79, 2.138, 17.901], [1.45, 2.182, 17.799], [8.288, 1.173, 21.821], [6.546, 9.006, 22.922], [9.779, 5.702, 17.291], [4.664, 8.828, 19.501], [6.54, -0.236, 21.34], [8.284, 5.049, 23.299], [8.293, 6.424, 21.826], [4.79, -0.203, 23.295], [3.034, 2.285, 21.542], [10.041, -0.236, 21.336], [3.029, 5.013, 21.344], [10.178, 0.818, 14.156], [6.381, 0.566, 17.631], [4.793, 6.158, 19.624], [6.82, 8.486, 18.217], [1.287, 5.046, 23.304], [3.044, 9.006, 22.927], [8.177, 0.541, 19.586], [10.035, 2.291, 21.534], [3.165, 6.024, 17.454], [7.965, 5.195, 14.544], [9.574, 3.724, 13.234], [1.552, 0.649, 13.254], [2.632, 4.697, 15.786], [2.62, 1.668, 11.863], [8.576, 0.13, 16.4], [10.699, 1.007, 11.465], [2.423, -0.564, 15.958], [9.088, 2.474, 16.06], [2.685, 1.334, 14.893], [1.16, 7.473, 17.879], [3.056, 8.689, 17.58], [10.073, 4.718, 19.241], [3.225, 3.399, 17.572], [0.634, 0.537, 16.595], [0.989, 3.489, 16.341], [6.393, 6.429, 15.273], [9.913, 4.419, 15.398], [8.973, 1.935, 12.044]]}, "run_times": ["melt and quench of 2 cells with the learned potential PET-MAD, 64 runs (164 atoms): 2,241 to 4,167 s each on 4 vCPUs (AMD EPYC, Intel Xeon).", "r²SCAN relaxation, 127 runs (164 atoms): 98 to 1,196 s each on 16 vCPUs (AMD EPYC, Intel Xeon).", "HSE06 single point, 4 runs (164 atoms): 420 to 508 s each on 16 vCPUs (AMD EPYC)."]}